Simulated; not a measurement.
{"formula": "AuZnAl4", "space_group": "P4/mmm", "property": "optical response and colour of a metal", "method": {"name": "r²SCAN", "program": "dft", "known_error": "In our tests on 21 metals, its reflectance near 633 nm missed the measured one by 4 percentage points in the median, but by 19 to 28 in copper, TiN and AuAl₂, and in an earlier test by 38 in VN."}, "notes": ["The spectrum is that of independent particles, without local fields or spin–orbit coupling. The free electrons' damping isn't calculated, but taken as 0.1 eV. The transitions between bands are smeared by 0.1 eV, and their lifetimes, which would smooth peaks and dips, are left out.", "A reflectance is a flat surface's at normal incidence, and the colour is that of its mirror reflection in daylight. They and ε are means over polarisations. The film is free-standing and has that mean ε, and the sunlight is AM1.5G. The sphere is far smaller than the wavelength, and a value for a range is a mean over photon energy.", "The lowest plasmon is taken as the first energy at which ε₁ rises through zero with an ε₂ under 2, or under 5 if that zero is sharp. The strongest peak of energy loss can lie far higher. Over 8 eV ε₁ often grazes zero, so the plasmon can be many eV wide, and another zero could have counted. Its energy hasn't been tested against measurement."], "structure": {"cell": {"a": 4.222, "c": 5.94}, "sites": [["Au", "1a", 0, 0, 0], ["Zn", "1d", 0.5, 0.5, 0.5], ["Al", "4i", 0, 0.5, 0.2529]], "relaxed_in": "r²SCAN", "starting_structure": "a guess, made by putting other elements into another crystal's structure, and relaxing or resizing it with learned potentials"}, "values": {"unscreened_plasma_energy_of_free_electrons_eV": 5.78, "least_unscreened_plasma_energy_over_polarisations_eV": 5.02, "polarisation_of_plasmon_and_onset": "across c", "lowest_plasmon_eV": 15.57, "interband_onset_eV": null, "reflectance_percent": {"450 nm": 66, "550 nm": 52, "633 nm": 42, "650 nm": 41}, "permittivity_at_633_nm": {"ε1": 13, "ε2": 13}, "interband_ε2": {"0.5 eV": 78, "0.75 eV": 36, "1 eV": 14, "1.25 eV": 9.2, "1.5 eV": 7.8, "2 eV": 14, "3 eV": 28, "5 eV": 5.5}, "colour_CIELAB": {"L*": 77, "a*": -3, "b*": -13, "C*": 13}, "sunlight_absorbed_by_an_opaque_piece_percent": 40, "daylight_through_a_10_nm_film_percent": 19, "width_of_hyperbolic_range_eV": 0.0, "absorption_of_a_small_sphere_in_water_um2_per_um3": {"400 to 700 nm": 7.1, "700 to 1350 nm": 8.9}, "mean_interband_ε2_from_800_to_2500_nm": 24}, "ground_state": {"method": "r²SCAN", "program": "dft", "energy_above_hull_meV_per_atom": 3, "magnetic_order": "none"}, "notes_on_the_results": {"notes": ["The free electrons' plasma energy is 5.78 eV (6.1 across c and 5.0 along c). The plasmon is given for light polarised across c, where the crystal conducts best. That polarisation's ε₁ first rises through zero at 1.54 eV, but with an ε₂ of 9.1 that is too damped to count as a plasmon. The lowest zero that is sharp, or has little loss, is the plasmon at 15.57 eV.", "Up to 8 eV, the mean ε₂ of the transitions between bands has a local peak of 41 at 2.7 eV. For light polarised across c, the ε₂ of the transitions between bands is already over 1 at 0.3 eV, the lowest energy that is looked at, so no onset is given. A clear window, in which it stays under 1 just above the plasmon, is looked for only where the plasmon lies under 5 eV.", "At 633 nm, depending on the polarisation, it reflects 45% across c and 37% along c, a contrast of 7 points by the unrounded values.", "Between 0.5 and 5 eV, a small sphere of it in water absorbs with its most prominent peak at 1.48 eV, where its cross-section for each volume is 18 μm² per μm³ and ε is −2.4 + 7.8i for the polarisation that absorbs most. By 5 eV that cross-section has risen further, to 64. The sphere's plasmon needs ε₁ near −3.5 and a small ε₂."]}, "run_times": {"this_property": ["r²SCAN single point with independent-particle optics (6 atoms, 500 k-points, 55 bands, k·p interpolation between the k-points): 41 s on 4 vCPUs (AMD EPYC)."]}}